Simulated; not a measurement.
{"formula": "Cu2CdSiS4", "space_group": "Pmn2_1", "property": "relaxed structure and ground state", "method": {"name": "r²SCAN", "program": "VASP 6.6.1", "in_general": "The crystal is relaxed with density functional theory in VASP, a plane-wave PAW code, using r²SCAN, a meta-GGA functional, with spin. DFT starts from a learned potential's guess (PET-MAD or PET-OMat) where that lies near the starting structure, and from the starting structure too where the guess goes far. A few collinear magnetic orders are tried wherever a moment survives, and the relaxation keeps the starting symmetry unless such an order lowers it. All this is at 0 K, for perfectly ordered crystals, without zero-point energy, spin–orbit coupling, a Hubbard U or long-range dispersion forces. VASP gives the energies, forces and stresses, and our own optimiser moves the atoms and the cell, with the stress corrected for the finite cutoff."}, "structure": {"cell": {"a": 7.61, "b": 6.437, "c": 6.235}, "sites": [["Cu", "4b", 0.2482, 0.1754, 0], ["Cd", "2a", 0, 0.3466, 0.4974], ["Si", "2a", 0, 0.681, 0.9939], ["S", "2a", 0, 0.3592, 0.9047], ["S", "2a", 0, 0.7084, 0.3366], ["S", "4b", 0.2237, 0.8404, 0.8658]], "relaxed_in": "r²SCAN", "starting_structure": "a calculated one from the Materials Project", "before_relaxation": {"space_group": "Pmn2_1", "cell": {"a": 7.661, "b": 6.495, "c": 6.284}, "sites": [["Cu", "4b", 0.2482, 0.1756, 0], ["Cd", "2a", 0, 0.349, 0.497], ["Si", "2a", 0, 0.6812, 0.993], ["S", "2a", 0, 0.3594, 0.9047], ["S", "2a", 0, 0.7099, 0.3356], ["S", "4b", 0.2239, 0.8411, 0.8655]]}}, "values": {"volume_Å3_per_atom": 19.09, "density_g_per_cm3": 4.3, "formation_energy_eV_per_atom": -0.646, "cohesive_energy_eV_per_atom": 3.8, "band_gap_eV": 1.44, "least_direct_gap_eV": 1.44, "magnetic_order": "none"}, "notes_on_the_results": {"notes": ["Relaxed Cu₂CdSiS₄: space group Pmn2_1, 16 atoms in the primitive cell, 19.09 Å³ per atom, 4.30 g/cm³", "Neighbours: Cu has 4 S at 2.29 to 2.32 Å [CuS₄ tetrahedron, angles 102 to 114°]. Cd has 4 S (2 at 2.54 and 2 at 2.56 Å) [CdS₄ tetrahedron]. Si has 4 S (3 at 2.14 and 1 at 2.15 Å) [SiS₄ tetrahedron, angles 105 to 111°]. S1 has 1 Si at 2.15 Å, 2 Cu at 2.31 Å and 1 Cd at 2.54 Å. S2 has 1 Si at 2.14 Å, 2 Cu at 2.30 Å and 1 Cd at 2.54 Å. S3 has 1 Si at 2.14 Å, 2 Cu at 2.29 and 2.32 Å and 1 Cd at 2.56 Å. The shortest Cu–Cd distance is 3.63 Å, Cu–Si 3.70 Å, Cd–Si 3.77 Å and Cu–Cu 3.78 Å.", "Formation energy: −0.646 eV per atom, from fcc Cu (space group Fm-3m), hcp Cd (space group P6_3/mmc), Si (space group Fd-3m) and orthorhombic S₈ (space group Fddd).", "Magnetism: no moments survive from a start with parallel spins.", "Band gap (r²SCAN): 1.44 eV, direct, at Γ."]}, "run_times": {"this_calculation": ["VASP, r²SCAN single point, 2 runs (16 atoms): 3.0 min (3×3×3 k-mesh, spin-polarised, light settings) and 4.0 min (72 k-points) on 4 vCPUs.", "The learned potential PET-OMat, finite-difference Hessian to precondition DFT's relaxation (16 atoms): 9 s on 4 vCPUs (Intel Xeon).", "VASP, r²SCAN relaxation (16 atoms, 3×3×3 k-mesh, 5 steps): 3.6 min on 16 vCPUs (Intel Xeon).", "VASP, r²SCAN single point with band energies (16 atoms, 36 k-points, bands at 76 k-points): 3.4 min on 16 vCPUs (Intel Xeon).", "Together these used 2.3 vCPU-hours."]}}